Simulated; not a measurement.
{"formula": "LaPdBi", "space_group": "F-43m", "property": "Seebeck coefficient against doping and temperature", "of": {"carriers": "holes"}, "method": {"name": "Boltzmann equation at a constant relaxation time, on r²SCAN's bands with spin–orbit coupling and without rVV10", "program": "The DFT code and BoltzTraP2 26.3.1", "known_error": "In our tests on 18 doped crystals with gaps under 1 eV in r²SCAN, it missed 76 measured coefficients by 24 μV/K in the median, and nine in ten by under 100."}, "notes": ["BoltzTraP2 interpolated the bands from 200 k-points that symmetry leaves distinct, and misses further points near the edges by about 1 meV.", "In an intermetallic compound of a transition metal, HSE06 can make the gap far too wide.", "Each mass is that of one parabolic band with as many holes and the same conductivity or Seebeck coefficient. Those are of the holes alone, and count the undoped crystal's own among them.", "While one sign of carrier conducts, the coefficient depends on how the relaxation time changes with energy, and not on its length. The second set of values has scattering in proportion to the density of states, which in doped crystals missed measurements by more, nearly always falling short, and sometimes had the wrong sign.", "Doping only moves the Fermi level in the static crystal's bands, which is crude at 10²¹ per cm³. Phonon drag and polarons are left out, and whether the crystal can be so doped or so heated isn't calculated.", "The remaining notes are on the crystal's structure and ground state.", "The ground state's two gaps alone don't show whether spin–orbit coupling has inverted the bands.", "Without spin–orbit coupling, the gap in r²SCAN+rVV10 of a compound of Pb, Bi or Po can be far wider than the real one, as it is in PbTe and Bi₂Te₃.", "With spin–orbit coupling a gap in r²SCAN+rVV10 is usually too narrow, unless the bands are inverted, so it needn't be nearer the real one than the gap without."], "caution": "Some of these results are doubtful; see the notes after them.", "values": {"net_doping_per_cm3": [1e+18, 1e+19, 1e+20, 1e+21], "seebeck_coefficient_microvolt_per_K": {"300 K": [207, 180, 57, null], "600 K": [27, 95, 108, null], "900 K": [-7, 17, 117, null]}, "seebeck_coefficient_with_scattering_by_density_of_states_microvolt_per_K": {"300 K": [268, 132, 24, null], "600 K": [165, 152, 54, null], "900 K": [120, 118, 78, null]}, "conductivity_over_relaxation_time_1e18_per_ohm_m_s": {"300 K": [0.19, 1.0, 8.4, null], "600 K": [1.7, 2.0, 7.9, null], "900 K": [4.7, 4.8, 8.1, null]}, "undoped_seebeck_coefficient_microvolt_per_K": {"300 K": 89, "600 K": 17, "900 K": -9}, "undoped_seebeck_coefficient_with_scattering_by_density_of_states_microvolt_per_K": {"300 K": 297, "600 K": 166, "900 K": 120}, "undoped_conductivity_over_relaxation_time_1e18_per_ohm_m_s": {"300 K": 0.14, "600 K": 1.7, "900 K": 4.7}, "undoped_carriers_of_each_sign_per_cm3": {"300 K": 9.2e+17, "600 K": 1.2e+19, "900 K": 3.8e+19}, "fermi_level_below_the_valence_band_top_eV": {"300 K": [-0.03, 0.03, 0.17, null], "600 K": [-0.01, 0.01, 0.16, null], "900 K": [0.02, 0.03, 0.13, null]}, "conductivity_mass_in_electron_masses": {"300 K": [0.26, 0.27, 0.34, null], "600 K": [0.31, 0.31, 0.36, null], "900 K": [0.36, 0.37, 0.4, null]}, "seebeck_mass_in_electron_masses": {"300 K": [0.38, 0.38, 0.42, null], "600 K": [0.41, 0.41, 0.44, null], "900 K": [0.44, 0.45, 0.47, null]}, "highest_power_factor_over_relaxation_time_1e10_W_per_m_K2_s": {"300 K": 3.7, "600 K": 9.2, "900 K": 16}, "doping_at_that_power_factor_per_cm3": {"300 K": 2e+19, "600 K": 1e+20, "900 K": 3e+20}, "seebeck_coefficient_at_that_power_factor_microvolt_per_K": {"300 K": 128, "600 K": 110, "900 K": 92}, "with_a_coefficient_of_at_least_100_microvolt_per_K": {"highest_power_factor_over_relaxation_time_1e10_W_per_m_K2_s": {"900 K": 16}, "doping_at_that_power_factor_per_cm3": {"900 K": 3e+20}, "seebeck_coefficient_at_that_power_factor_microvolt_per_K": {"900 K": 100}}, "gap_of_these_bands_eV": 0.18}, "structure": {"cell": {"a": 6.888}, "sites": [["La", "4a", 0, 0, 0], ["Pd", "4c", 0.25, 0.25, 0.25], ["Bi", "4b", 0.5, 0.5, 0.5]], "relaxed_in": "r²SCAN+rVV10", "starting_structure": "a calculated one from the Materials Project"}, "ground_state": {"method": "r²SCAN+rVV10", "program": "dft", "energy_above_hull_meV_per_atom": 0, "magnetic_order": "none"}, "notes_on_the_results": {"notes": ["The undoped crystal's own electrons and holes change the coefficient by 10 μV/K or more up to 10¹⁸ per cm³ at 300 K, up to 10¹⁹ at 600 K and up to 10²⁰ at 900 K, and the second set's often at heavier doping and lower temperature too. Those values, of which some even have their sign reversed, hang on the gap, and on giving electrons and holes the same relaxation time. HSE06 gives these bands a gap of 0.24 eV.", "The bands have a gap of 0.18 eV, against a gap of 0.38 eV without spin–orbit coupling. r²SCAN puts empty f bands too low and filled ones too high, so these results would be unreliable if the narrow f bands of La lay near a band edge, which this calculation doesn't tell.", "Within 0.3 eV of their top, the valence bands have maxima at Γ (one valley, shared by 2 bands).", "The undoped values hang on the gap, and the coefficient above all on the assumption that electrons and holes have the same relaxation time. At 900 K the two sets disagree even in its sign, so the bands alone don't settle it.", "A null Seebeck coefficient at one doping is where the Fermi level would lie over 0.5 eV beyond the gap, which wasn't calculated.", "The highest power factor is sought among the dopings of 10¹⁷ to 10²¹ per cm³ that give the coefficient the carriers' own sign, and leave the Fermi level within 0.5 eV of the gap. At 900 K its coefficient is under 100 μV/K in size, so the carriers' own conduction of heat would leave a poor thermoelectric."]}, "run_times": {"this_property": ["r²SCAN single point, 2 runs (3 atoms): 5 s (5×5×5 k-mesh) and 5 s (8×8×8 k-mesh) on 4 vCPUs (AMD EPYC).", "r²SCAN single point with band energies, 2 runs (3 atoms, 7×7×7 k-mesh): 4 s (bands at 8 k-points) and 7 s (bands at 69 k-points) on 4 vCPUs (AMD EPYC).", "r²SCAN+SOC single point with band energies, 4 runs (3 atoms, 6×6×6 k-mesh): from 11 s (bands at 29 k-points) to 18 s (bands at 89 k-points) on 4 vCPUs (AMD EPYC), summing to 59 s.", "BoltzTraP2, band interpolation and Boltzmann transport (3 atoms, 14 bands, 200 irreducible k-points): 17 s on 4 vCPUs (AMD EPYC).", "BoltzTraP2, band interpolation and search for valleys (3 atoms, 14 bands, 200 irreducible k-points): 18 s on 4 vCPUs (AMD EPYC).", "Together these used 7.7 vCPU-minutes."]}}